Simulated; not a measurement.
{"formula": "RbCoTiS3", "space_group": "P2_1/m", "property": "magnetic ground state among collinear orders", "method": {"name": "r²SCAN", "program": "dft", "known_error": "On insulators without a U in our tests, it told rightly whether a magnet has a net moment or is an antiferromagnet in 124 of 135, missed measured ordered moments by 0.4 μB on average, and gave an order to 9 of 22 that really have none. Its competing phases and elements may have used any of our builds. Put on one zero, their energies agreed within 0.13 meV per atom in nine of ten, but about one magnetic run in fifty ended in another state."}, "notes": ["The moments are spins alone, and a site's is that within a sphere whose radius is about 0.4 of its atom's shortest bond.", "r²SCAN's large moments can open a gap in a chalcogenide or pnictide of Fe, Co or Ni that is really a metal, as FeSe is, though a real gap may also be over twice as wide.", "r²SCAN puts the magnetic metals Cr, Fe and Co too low in energy beside many of their compounds, so this crystal's energy above the hull may be too high."], "caution": "Some of these results are doubtful; see the notes after them.", "values": {"magnetic_order": "antiferromagnetic", "kind_of_order_is_decided_in_this_method": true, "net_moment_μB_per_formula_unit": 0.0, "site_moments_μB": {"Co": [1.75, -1.75], "Ti": [0.16, -0.16]}, "list_of_orders": [{"order": "spins opposed in none of the Co–Co pairs at 2.55 Å, none at 8.00 Å and all at 8.32 Å", "energy_meV_per_magnetic_atom": -0.1}, {"order": "parallel spins", "energy_meV_per_magnetic_atom": 0}, {"order": "the ground state's order (spins opposed in all of the Co–Co pairs at 2.55 Å, all at 8.00 Å and all at 8.32 Å)", "energy_meV_per_magnetic_atom": 4.7}, {"order": "spins opposed in all of the Co–Co pairs at 2.55 Å, all at 8.00 Å and none at 8.32 Å", "energy_meV_per_magnetic_atom": 4.7}]}, "structure": {"cell": {"a": 8.586, "b": 3.585, "c": 9.344, "beta": 115.17}, "sites": [["Rb", "2e", 0.2372, 0.25, 0.2536], ["Co", "2e", 0.0787, 0.25, 0.611], ["Ti", "2e", 0.6872, 0.25, 0.1586], ["S", "2e", 0.1278, 0.25, 0.8652], ["S", "2e", 0.5216, 0.25, 0.8628], ["S", "2e", 0.7857, 0.25, 0.4427]], "relaxed_in": "r²SCAN", "starting_structure": "a calculated one from the Alexandria database"}, "ground_state": {"method": "r²SCAN", "program": "dft", "energy_above_hull_meV_per_atom": 1}, "notes_on_the_results": {"notes": ["By their coarse meshes of k-points, the list's energies can be several meV off.", "Spins are opposed in all of the Co–Co pairs at 2.64 Å and in none at 3.59 Å. The spins form alternating (001) layers, 1.9 to 6.6 Å apart.", "This is the lowest state found from ten collinear starts. The list's distances and energies, per Co, are from rougher runs with fewer k-points, on the structure relaxed from parallel spins. With the two compared states relaxed and with the full k-points, this state lies 25 meV per Co below parallel spins. The order that is lowest in the list has no final run to set against this one, so the pattern of the opposed spins is in doubt. The list leaves out further states, from +5.0 up. In the list, the states at −0.1 and 0 are metals.", "This order ends lower than in the list, after a relaxation that shifts atoms by up to 0.09 Å."]}}